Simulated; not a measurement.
{"formula": "Li2MnSiO4", "space_group": "Pc", "property": "band gap and magnetic moments under pressure", "method": {"name": "r²SCAN+U (U = 1.7 eV on Mn), from cells of slightly less and more volume with the shape and atoms relaxed, at 0 K", "program": "dft", "known_error": "In our tests of r²SCAN on nine mostly stiff crystals without moments, the gap's dE/d ln V was on average 1.0 eV from the measured one and its dE/dP 7 meV per GPa, though a soft crystal's error per GPa can be many times that, and those tests say nothing of a magnet's slopes."}, "notes": ["The remaining notes are on the crystal's structure and ground state.", "In our tests on oxides of divalent Mn or Ni, the gap in r²SCAN with a U was mostly too narrow, by up to 1.8 eV.", "r²SCAN+U can choose the wrong magnetic order, or give one to a crystal that really has none."], "structure": {"cell": {"a": 4.995, "b": 5.44, "c": 8.005, "beta": 128.49}, "sites": [["Li", "2a", 0, 0.1521, 0], ["Li", "2a", 0.2518, 0.317, 0.7523], ["Mn", "2a", 0.7469, 0.3353, 0.2455], ["Si", "2a", 0.4947, 0.1694, 0.5008], ["O", "2a", 0.1732, 0.1722, 0.5067], ["O", "2a", 0.3752, 0.3209, 0.286], ["O", "2a", 0.5986, 0.1134, 0.9939], ["O", "2a", 0.8241, 0.3042, 0.717]], "relaxed_in": "r²SCAN+U (U = 1.7 eV on Mn)", "starting_structure": "a calculated one from the Materials Cloud three-dimensional crystals database, as copied in the data set Massive Atomic Diversity"}, "values": {"gap_slope_with_pressure_meV_per_GPa": 23.6, "gap_slope_with_log_volume_eV": -2.08, "least_direct_gap_slope_with_log_volume_eV": -2.06, "log_moment_slope_with_log_volume": 0.03, "hydrostatic_bulk_modulus_GPa": 88.0}, "ground_state": {"method": "r²SCAN+U", "program": "dft", "energy_above_hull_meV_per_atom": 7, "band_gap_eV": 3.82, "magnetic_order": "antiferromagnetic"}, "notes_on_the_results": {"notes": ["With 2% less and more volume (steps of 0.02 in ln V), and the shape and atoms relaxed, in the same magnetic order, the pressure changes by +1.84 and −1.68 GPa, which is a bulk modulus of 88.0 GPa. Each 1% of volume changes a by 0.33%, b by 0.26% and c by 0.37%, and the angles too.", "The r²SCAN+U gap changes by +41 meV when squeezed and by −42 meV when stretched, so dE/d ln V is −2.08 eV and dE/dP is 23.6 meV per GPa.", "The least direct gap changes by +41 meV when squeezed and by −41 meV when stretched, so its dE/d ln V is −2.06 eV and its dE/dP is 23.4 meV per GPa.", "The integral of the spin density's size, which is 0.62 μB per atom, changes by −0.06% when squeezed and by +0.06% when stretched, so d ln m/d ln V is 0.03.", "The remaining notes are on the crystal's structure and ground state.", "The crystal lies 7 meV per atom above another structure of this formula, a measured one (COD 2236685) in space group Pmn2_1."]}, "run_times": {"this_property": ["r²SCAN+U relaxation in a fixed cell, 7 runs (32 atoms, 5×5×5 k-mesh, spin-polarised): from 38 s (2 steps) to 65 s (4 steps) on 16 vCPUs (AMD EPYC), summing to 6.1 min.", "r²SCAN+U single point with band energies, 3 runs (32 atoms, 5×5×5 k-mesh, bands at 50 k-points, spin-polarised): 37 to 40 s each on 16 vCPUs (AMD EPYC), summing to 1.9 min.", "Together these used 2.1 vCPU-hours."]}}